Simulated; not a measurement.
{"series": "cyclo[C(CHC)CHCHCHCH]* → CHCHCHC(CH)CHC*, on the clean faces of conductors", "what_changes": "the face", "about": "These values are gathered from the members' own records, and the series may have further members that aren't given here. A pair of members is compared in the methods that have both. The methods disagree on it if two put it in opposite orders, each by more than any stated margin, and it's otherwise too close to tell if one is within that margin. Signs are counted likewise. A percentage is null where the mean size is within the margin. Agreement between methods doesn't show that they're right.", "quantities": [{"quantity": "the reaction's energy, in eV", "methods_and_checks": ["Plane-wave PAW DFT. rev-vdW-DF2 made the structures and vibrations, from starts that learned potentials proposed, and r²SCAN+rVV10, optB88-vdW and RPBE are single points on those structures. optB88-vdW is close kin to rev-vdW-DF2, so their agreement shows little, and RPBE has no dispersion, so it binds large fragments too weakly. A star marks what is adsorbed. Each fragment is alone in its cell on a clean face, where a film that grows is crowded and rough. Energies are electronic, with no zero-point energy unless they say so. Against 9 binding energies of H, O and small molecules on Ru, Rh and Ir, derived from measurements, the mean absolute error was 0.33 eV (29% of the mean size) in rev-vdW-DF2, 0.49 (43%) in r²SCAN+rVV10, 0.33 (29%) in optB88-vdW and 0.29 (25%) in RPBE. In rev-vdW-DF2, all of them were too strong. RPBE's error is mostly that of NH₃ and two alkanes, which it binds too weakly or not at all. In rev-vdW-DF2, 7 differences between them of over 0.2 eV (0.61 on average) were 25% off, and 100% had the right sign. So rev-vdW-DF2 missed our pass mark (0.2 eV and 25%, with differences under 50% off and 85% right in sign). Trends between faces are barely tested. No measured case had a halogen, a precursor or a large ligand, or was on Mo or a compound."], "members": [{"member": "Rh(111)", "rev-vdW-DF2": 0.55, "r²SCAN+rVV10": 0.51, "optB88-vdW": 0.66, "RPBE": 0.67}, {"member": "Ru(0001)", "rev-vdW-DF2": 0.29, "r²SCAN+rVV10": 0.22, "optB88-vdW": 0.44, "RPBE": 0.43}], "agreement": {"margin": 0.05, "all methods but RPBE": {"on_each_member's_sign": {"agree": 2, "disagree": 0}, "on_each_pair's_order": {"agree": 1, "disagree": 0}}, "all methods": {"on_each_member's_sign": {"agree": 2, "disagree": 0}, "on_each_pair's_order": {"agree": 1, "disagree": 0}}, "r²SCAN+rVV10 against rev-vdW-DF2": {"on_each_member's_sign": {"agree": 2, "disagree": 0}, "on_each_pair's_order": {"agree": 1, "disagree": 0}, "mean_difference": -0.055, "mean_absolute_difference_as_percent_of_the_mean_size": 13.1, "mean_absolute_difference_in_changes_between_members_as_percent_of_their_mean_size": 11.5}, "optB88-vdW against rev-vdW-DF2": {"on_each_member's_sign": {"agree": 2, "disagree": 0}, "on_each_pair's_order": {"agree": 1, "disagree": 0}, "mean_difference": 0.13, "mean_absolute_difference_as_percent_of_the_mean_size": 31.0, "mean_absolute_difference_in_changes_between_members_as_percent_of_their_mean_size": 15.4}, "RPBE against rev-vdW-DF2": {"on_each_member's_sign": {"agree": 2, "disagree": 0}, "on_each_pair's_order": {"agree": 1, "disagree": 0}, "mean_difference": 0.13, "mean_absolute_difference_as_percent_of_the_mean_size": 31.0, "mean_absolute_difference_in_changes_between_members_as_percent_of_their_mean_size": 7.7}}}, {"quantity": "the barrier, as the rise from the reactants to the highest of them, the top and the products, in eV", "methods_and_checks": ["Plane-wave PAW DFT. rev-vdW-DF2 made the structures and vibrations, from starts that learned potentials proposed, and r²SCAN+rVV10, optB88-vdW and RPBE are single points on those structures. optB88-vdW is close kin to rev-vdW-DF2, so their agreement shows little, and RPBE has no dispersion, so it binds large fragments too weakly. A star marks what is adsorbed. Each fragment is alone in its cell on a clean face, where a film that grows is crowded and rough. Energies are electronic, with no zero-point energy unless they say so. Against 15 barriers of small molecules on Ru, Rh, Ir and NiAl, derived from measurements (three are those of functionals that match molecular beams, one of them RPBE), the mean absolute error was 0.41 eV (46% of the mean size) in rev-vdW-DF2, 0.50 (55%) in r²SCAN+rVV10, 0.35 (39%) in optB88-vdW and 0.16 (18%) in RPBE. On average rev-vdW-DF2 put the 7 from the gas 0.56 eV (77%) too low, the 5 splittings on the surface 0.29 eV (31%) too low and the 3 recombinations 0.28 eV (22%) too high. In rev-vdW-DF2, 29 differences between them of over 0.2 eV (0.87 on average) were 58% off, and 86% had the right sign. So rev-vdW-DF2 missed our pass mark (0.2 eV and 25%, with differences under 50% off and 85% right in sign). RPBE met it. Trends between faces are barely tested. No measured case had a halogen, a precursor or a large ligand, or was on Mo or a silicide."], "members": [{"member": "Rh(111)", "rev-vdW-DF2": 1.17, "r²SCAN+rVV10": 1.19, "optB88-vdW": 1.26, "RPBE": 1.26}, {"member": "Ru(0001)", "rev-vdW-DF2": 0.95, "r²SCAN+rVV10": 1.0, "optB88-vdW": 1.01, "RPBE": 1.0}], "agreement": {"margin": 0.05, "all methods but RPBE": {"on_each_member's_sign": {"agree": 2, "disagree": 0}, "on_each_pair's_order": {"agree": 1, "disagree": 0}}, "all methods": {"on_each_member's_sign": {"agree": 2, "disagree": 0}, "on_each_pair's_order": {"agree": 1, "disagree": 0}}, "r²SCAN+rVV10 against rev-vdW-DF2": {"on_each_member's_sign": {"agree": 2, "disagree": 0}, "on_each_pair's_order": {"agree": 1, "disagree": 0}, "mean_difference": 0.035, "mean_absolute_difference_as_percent_of_the_mean_size": 3.3, "mean_absolute_difference_in_changes_between_members_as_percent_of_their_mean_size": 13.6}, "optB88-vdW against rev-vdW-DF2": {"on_each_member's_sign": {"agree": 2, "disagree": 0}, "on_each_pair's_order": {"agree": 1, "disagree": 0}, "mean_difference": 0.075, "mean_absolute_difference_as_percent_of_the_mean_size": 7.1, "mean_absolute_difference_in_changes_between_members_as_percent_of_their_mean_size": 13.6}, "RPBE against rev-vdW-DF2": {"on_each_member's_sign": {"agree": 2, "disagree": 0}, "on_each_pair's_order": {"agree": 1, "disagree": 0}, "mean_difference": 0.07, "mean_absolute_difference_as_percent_of_the_mean_size": 6.6, "mean_absolute_difference_in_changes_between_members_as_percent_of_their_mean_size": 18.2}}}]}